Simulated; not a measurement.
{"formula": "Co5PdSe8", "space_group": "F-43m", "property": "magnetic ground state among collinear orders", "method": {"name": "r²SCAN", "program": "dft", "known_error": "On metals of V to Ni other than oxides and halides in our tests, it told rightly whether a magnet has a net moment or is an antiferromagnet in 82 of 96, made strong magnets' net moments 14% too large on average, and gave moments to 13 of 22 that have no magnetic order. Its competing phases and elements may have used any of our builds. Put on one zero, their energies agreed within 0.13 meV per atom in nine of ten, but about one magnetic run in fifty ended in another state."}, "notes": ["The moments are spins alone, and a site's is that within a sphere whose radius is about 0.4 of its atom's shortest bond.", "A label such as Co1 counts that element's sites, in the structure's order.", "The polarisation is averaged over about 0.1 eV.", "Moments that are too large can reverse the polarisation's sign, as they do in iron.", "In our tests r²SCAN made most magnetic metals' net moments too large, a few by over half. A weak moment can be several times too large, and even a large one may not be real.", "Without a U, r²SCAN can turn an insulating sulfide or selenide with moments into a metal, as r²SCAN did GaV₄S₈ in our tests, though most such metals had no gap in HSE06 either."], "caution": "Some of these results are doubtful; see the notes after them.", "structure": {"cell": {"a": 10.01}, "sites": [["Co", "4a", 0, 0, 0], ["Co", "16e", 0.6247, 0.6247, 0.6247], ["Pd", "4c", 0.25, 0.25, 0.25], ["Se", "16e", 0.39, 0.39, 0.39], ["Se", "16e", 0.8641, 0.8641, 0.8641]], "relaxed_in": "r²SCAN", "starting_structure": "a calculated one from the Alexandria database"}, "values": {"magnetic_order": "ferromagnetic", "kind_of_order_is_decided_in_this_method": true, "net_moment_μB_per_formula_unit": 1.17, "magnetisation_T": 0.054, "site_moments_μB": {"Co1": 1.91, "Co2": -0.09, "Pd": -0.15}, "spin_polarisation_at_fermi_level_percent": 34, "list_of_orders": [{"order": "parallel spins", "energy_meV_per_magnetic_atom": 0}, {"order": "spins opposed in 1/4 of the Co1–Co1 pairs at 7.08 Å", "energy_meV_per_magnetic_atom": 46}, {"order": "spins opposed in 2/3 of the Co1–Co1 pairs at 7.08 Å", "energy_meV_per_magnetic_atom": 52}, {"order": "spins opposed in half of the Co1–Co1 pairs at 7.08 Å", "energy_meV_per_magnetic_atom": 63}]}, "ground_state": {"method": "r²SCAN", "program": "dft", "energy_above_hull_meV_per_atom": 13}, "notes_on_the_results": {"notes": ["By their coarse meshes of k-points, the list's energies can be several meV off.", "This is the lowest state found from 24 collinear starts. The list's distances and energies, per magnetic atom, are from rougher runs with fewer k-points, on the structure relaxed from parallel spins. With the full k-points, and relaxed only where that promised a gain, the best other state of short period (spins opposed in 2/3 of the pairs at 7.08 Å) lies 50 meV per magnetic atom higher. An order that turns over less often, as with two layers up and two down, or unevenly, as with one spin in four, lies closer to parallel spins, at +46 meV per magnetic atom in the rougher runs, but isn't counted as the best other state. The list leaves out the state without moments, which lies at +597. The atoms that count as magnetic here are 1/5 of the Co.", "It isn't a half-metal: the minority spin has a gap of 0.22 eV, but the Fermi level lies 0.06 eV below it."]}}